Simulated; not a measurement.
{"series": "Exchange of hydroxide, oxide or water for L, with a charge of −1, and a proton, to give Ti(IV) with 2 × L, at a net charge of 0", "what_changes": "the ligand L", "about": "These values are gathered from the members' own records, and the series may have further members that aren't given here. A pair of members is compared in the methods that have both. The methods disagree on it if two put it in opposite orders, each by more than any stated margin, and it's otherwise too close to tell if one is within that margin. Signs are counted likewise. A percentage is null where the mean size is within the margin. Agreement between methods doesn't show that they're right.", "quantities": [{"quantity": "log₁₀ K of exchange, with 12 outer waters", "methods_and_checks": ["Single points in def2-TZVPD and SMD water, with any CCSD(T) in a local approximation (DLPNO) and near its basis limit, on B3LYP-D4's structures and vibrations of the lowest forms that a learned potential proposed, at 25 °C. Any CCSD(T) has ωB97M-V's outer waters. All methods share their arrangements, which scatter by about 6 kJ/mol a solute, so small differences between members may be chance. We found too few measured constants of this sort to check it. As a rough guide, this is the check of our binding constants. Against 553 binding constants that were measured, or follow from measured constants, ωB97M-V's values with 12 outer waters were 2.5 powers of ten off on average (50% of their mean size), with a mean error of +1.8.", {"for": ["chloride, as Cl⁻"], "about": "The local approximation can err more for a metal's oxo ions than for other species. On seven such reactions it was within 0.04 eV of canonical CCSD(T) for four, and off by 1.0, 2.2 and 2.3 powers of ten for the rest, the last being for HMnO₄'s pKa with no outer waters, which it puts at −2.0 against the canonical −4.3 (about 50% off)."}], "members": [{"member": "chloride, as Cl⁻", "note": "[TiCl(OH)₃(H₂O)₂] + Cl⁻ + H⁺ ⇌ [TiOCl₂(H₂O)₃] + H₂O. Its record lists a doubt.", "ωB97M-V": 2.5, "PBE0-D3(BJ)": 1.0, "r²SCAN-D4": -0.4}, {"member": "sulfate, as HSO₄⁻", "note": "[TiO(SO₄)(H₂O)₄] + HSO₄⁻ + H⁺ ⇌ [Ti(SO₄)₂(H₂O)₄] + H₂O.", "ωB97M-V": -4.1, "PBE0-D3(BJ)": -5.1, "r²SCAN-D4": -3.1}]}, {"quantity": "log₁₀ K of exchange, with no outer waters", "methods_and_checks": ["Single points in def2-TZVPD and SMD water, with any CCSD(T) in a local approximation (DLPNO) and near its basis limit, on B3LYP-D4's structures and vibrations of the lowest forms that a learned potential proposed, at 25 °C. Each species' form was chosen by ωB97M-V, allowing for outer waters, and so needn't be its lowest without them, or in another method. We found too few measured constants of this sort to check it. As a rough guide, this is the check of our binding constants. Against 553 binding constants that were measured, or follow from measured constants, ωB97M-V's values with no outer waters were 9.3 powers of ten off on average (185% of their mean size), with a mean error of +9.3.", {"for": ["chloride, as Cl⁻"], "about": "The local approximation can err more for a metal's oxo ions than for other species. On seven such reactions it was within 0.04 eV of canonical CCSD(T) for four, and off by 1.0, 2.2 and 2.3 powers of ten for the rest, the last being for HMnO₄'s pKa with no outer waters, which it puts at −2.0 against the canonical −4.3 (about 50% off)."}], "members": [{"member": "chloride, as Cl⁻", "note": "[TiCl(OH)₃(H₂O)₂] + Cl⁻ + H⁺ ⇌ [TiOCl₂(H₂O)₃] + H₂O. Its record lists a doubt.", "ωB97M-V": 4.6, "PBE0-D3(BJ)": 7.3, "r²SCAN-D4": 5.2, "LC-ωPBE-D3(BJ)": 8.8}, {"member": "sulfate, as HSO₄⁻", "note": "[TiO(SO₄)(H₂O)₄] + HSO₄⁻ + H⁺ ⇌ [Ti(SO₄)₂(H₂O)₄] + H₂O.", "ωB97M-V": -8.1, "PBE0-D3(BJ)": -4.5, "r²SCAN-D4": -2.8, "LC-ωPBE-D3(BJ)": -6.6}]}, {"quantity": "the product's shortest bond from the centre to that ligand, in Å", "methods_and_checks": ["B3LYP-D4 in C-PCM water, with no outer waters. Each species' form was chosen by ωB97M-V, allowing for outer waters, and so needn't be its lowest without them, or in another method."], "members": [{"member": "chloride, as Cl⁻", "note": "In [TiOCl₂(H₂O)₃].", "B3LYP-D4": 2.342}, {"member": "sulfate, as HSO₄⁻", "note": "In [Ti(SO₄)₂(H₂O)₄].", "B3LYP-D4": 1.809}]}]}